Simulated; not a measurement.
{"formula": "TiPt12Zn3", "space_group": "P4/mmm", "property": "electric field gradients and quadrupole couplings", "method": {"name": "r²SCAN", "program": "dft", "known_error": "These runs use's own PAW data, which differ from the ground state's."}, "notes": ["The gradients are for atoms at rest. Vzz is the tensor's principal value of largest size. A coupling is the size of eQVzz/h, for the isotope's tabulated quadrupole moment Q (Stone, IAEA, INDC(NDS)-0833, 2021). A site's number counts its element's sites in the structure's order.", "Spin–orbit coupling is left out, which can move the gradients at and beside Pt. In our tests it moved some heavy elements' by next to nothing, and Bi's in Bi₂Se₃ by over half."], "caution": "Some of these results are doubtful; see the notes after them.", "structure": {"cell": {"a": 3.903, "c": 15.575}, "sites": [["Ti", "1a", 0, 0, 0], ["Pt", "1c", 0.5, 0.5, 0], ["Pt", "1d", 0.5, 0.5, 0.5], ["Pt", "2h", 0.5, 0.5, 0.2495], ["Pt", "4i", 0, 0.5, 0.1235], ["Pt", "4i", 0, 0.5, 0.3751], ["Zn", "1b", 0, 0, 0.5], ["Zn", "2g", 0, 0, 0.2526]], "relaxed_in": "r²SCAN", "starting_structure": "a calculated one from the Alexandria database"}, "values": {"sites": {"Ti": {"Vzz_1e21_V_per_m2": -0.3, "asymmetry": 0.0, "isotope": "49Ti", "quadrupole_coupling_size_MHz": 1.77, "highest_NQR_line_MHz": 0.379}, "Pt1": {"Vzz_1e21_V_per_m2": -11.0, "asymmetry": 0.0, "Vzz_axis": "along c"}, "Pt2": {"Vzz_1e21_V_per_m2": -8.31, "asymmetry": 0.0, "Vzz_axis": "along c"}, "Pt3": {"Vzz_1e21_V_per_m2": -5.68, "asymmetry": 0.0, "Vzz_axis": "along c"}, "Pt4": {"Vzz_1e21_V_per_m2": -8.0, "asymmetry": 0.04, "Vzz_axis": "at right angles to c"}, "Pt5": {"Vzz_1e21_V_per_m2": -6.85, "asymmetry": 0.27, "Vzz_axis": "at right angles to c"}, "Zn1": {"Vzz_1e21_V_per_m2": null}, "Zn2": {"Vzz_1e21_V_per_m2": 0.47, "asymmetry": 0.0, "isotope": "67Zn", "quadrupole_coupling_size_MHz": 1.37, "highest_NQR_line_MHz": 0.412}}}, "ground_state": {"method": "r²SCAN", "program": "dft", "energy_above_hull_meV_per_atom": 2, "magnetic_order": "none"}, "notes_on_the_results": {"notes": ["In 10²¹ V/m², Vzz comes out as −0.08 (asymmetry 0.00) at Zn1. That isn't given as a value, since it changes much with the k-points.", "At Pt2, a coarser mesh of k-points changes the gradient by 7%.", "By Löwdin's projections in the DFT code, Pt1's d orbitals hold 8.94 electrons, and dxy + dx²−y² − (dxz + dyz)/2 − dz² is +0.01, with z along the axis of Vzz; Pt2's d orbitals hold 9.03 electrons, and dxy + dx²−y² − (dxz + dyz)/2 − dz² is +0.12, with z along the axis of Vzz; Pt4's d orbitals hold 8.98 electrons, and dxy + dx²−y² − (dxz + dyz)/2 − dz² is +0.07, with z along the axis of Vzz. These counts move charge from anions to cations, so they compare only between sites with like neighbours, and to about 0.03 electron. A positive imbalance makes Vzz more positive, but uneven p orbitals, which aren't counted, often outweigh it.", "The gradient at Pt1, Pt2, Pt3, Pt4 and Pt5 is what is left of large parts that cancel.", "At Ti and Zn2, a coarser mesh of k-points may change the gradient by up to a quarter, or by 0.04 × 10²¹ V/m² where it is small.", "We haven't compared a gradient at Pt1, Pt2, Pt3, Pt4 and Pt5 with measurement, so the known error doesn't cover it."]}, "run_times": {"this_property": ["r²SCAN single point with electric field gradients (16 atoms, 768 k-points): 70 s on 4 vCPUs (Intel Xeon).", "r²SCAN single point with electric field gradients on a coarser k-mesh as a check (16 atoms, 392 k-points): 69 s on 4 vCPUs (Intel Xeon).", "r²SCAN single point (16 atoms, 864 k-points): 41 s on 16 vCPUs (Intel Xeon).", "Together these used 20 vCPU-minutes."]}}